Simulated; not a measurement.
{"formula": "CaGe2O5", "space_group": "Pbam", "property": "point defect", "of": {"defect": "Sm on Ca's site"}, "method": {"name": "r²SCAN supercell at one k-point, searched from several starting structures in PBEsol, corrected for its size, and set against HSE06's band edges, with the 4f electrons of Sm held in the core, as many as Sm³⁺ has", "program": "VASP 6.6.1, with our DFT code for the band edges and the permittivity, and pydefect 0.10.1 for the correction", "known_error": "This sort of defect wasn't checked systematically, but donors' levels deeper than 0.1 eV were 0.4 eV from measured ones on average, and anion vacancies' 0.6 eV; any level at which the 4f shell of Sm gains or loses an electron is missing, and so is any charge that needs one; formation energies were 0.5 eV off for Schottky and Frenkel pairs, nearly all in halides, and a like calculation of neutral oxygen vacancies was 0.8 eV off."}, "notes": ["Charges from +1 to −1 were calculated, in a supercell of 128 atoms whose images lie 11.4 Å apart. There, at one mean-value k-point, away from Γ, VASP relaxed eight defect structures with PBEsol, and then, with r²SCAN, the best at each charge that the defect held. A relaxation stops, often at its first step in the second functional, once it is predicted to gain under 4 meV more in the first or 8 meV in the second, and that gain is counted. One that runs out of steps may have up to 50 meV left. The size correction (after Kumagai and Oba) uses a static permittivity of 9.2 to 10.8 by axis.", "The remaining notes are on the crystal's structure and ground state.", "The measured crystal that matches it was made under high pressure, and may be only metastable at normal pressure.", "The gap in r²SCAN is typically 20 to 30% too narrow, by our tests."], "caution": "Some of these results are doubtful; see the notes after them.", "values": {"host_band_gap_eV": 4.88, "stable_charges": [1, 0], "transition_levels": [{"charges": "+1/0", "above_valence_band_eV": 4.83, "below_conduction_band_eV": 0.04, "kind": "shallow donor"}], "formation_energy_with_fermi_level_at_valence_band_top_eV": {"+1": -3.57, "0": 1.26}, "formation_energy_with_fermi_level_in_mid_gap_eV": -1.13, "growth_for_these_energies": {"favours_the_defect": "most", "chemical_potentials_from_elements_at_0_K_eV": {"Sm": -5.86, "Ca": -4.64}, "in_equilibrium_with": ["elemental Ge", "solid GeO₂ from the Materials Project", "solid Sm₂Ge₂O₇ from the Materials Project"]}}, "structure": {"cell": {"a": 7.314, "b": 8.294, "c": 5.722}, "sites": [["Ca", "4g", 0.1352, 0.3337, 0], ["Ge", "4e", 0, 0, 0.2466], ["Ge", "4h", 0.1086, 0.6458, 0.5], ["O", "4f", 0, 0.5, 0.2918], ["O", "4g", 0.1573, 0.0552, 0], ["O", "4h", 0.1567, 0.0719, 0.5], ["O", "8i", 0.1057, 0.7926, 0.2602]], "relaxed_in": "r²SCAN", "starting_structure": "a measured one from the Crystallography Open Database"}, "ground_state": {"method": "r²SCAN", "program": "our DFT code", "energy_above_hull_meV_per_atom": 0, "magnetic_order": "none"}, "notes_on_the_results": {"notes": ["Aligned by the mean electrostatic potential, HSE06's valence-band top lies 0.79 eV below r²SCAN's, and its conduction-band bottom 0.33 eV above r²SCAN's, whose gap is 3.76 eV with the supercell's settings. Unless it is said below, a deep level stays put while those edges move, so its depth changes by that edge's shift.", "The level (+1/0) is shallow: no deeper state of its electron was found by a search that began in PBEsol, and a hydrogen-like model with a calculated band mass of 0.33 free-electron masses binds it by roughly 0.044 eV.", "At a charge of +1, it has 8 O at 2.32 to 2.47 Å, where Ca had 8 O at 2.32 to 2.53 Å.", "The 4f electrons of Sm are held in the core, so any band edge, level or trapping that they would bring is left out. At a charge of −1 the extra electrons spread widely from each of the search's usual starting structures that settled in PBEsol, whose conduction band lies too low. So four distorted starting structures were relaxed again at a k-point where that band lies 0.62 eV higher. None gave a settled structure with those electrons localised in the gap. A DX centre isn't ruled out.", "O₂ is taken as no richer than at 1000 K and 1 bar, and all else is at 0 K. With the Fermi level less than 3.57 eV above the valence-band top its energy is below zero, so it would form until it had pushed the Fermi level back.", "Only the nearest neighbours are listed, so longer bonds may be left out. HSE06 often makes so wide a gap too narrow, by a few tenths of an eV or, in the widest, by over 2 eV, so levels may lie further from one edge or both than is given, and one just inside the true gap may be missed. The edges' error also passes into the formation energies of charged states, and of those with a shallow or localised carrier."]}, "run_times": {"this_property": ["Our DFT code, r²SCAN single point (32 atoms, 24 k-points): 15 s on 4 vCPUs (AMD EPYC).", "Our DFT code, HSE06 single point with band energies (32 atoms, 16 k-points, bands at 1 k-point): 75 s on 16 vCPUs (AMD EPYC).", "Our DFT code, r²SCAN single point with band energies (32 atoms, 60 k-points, bands at 4 k-points): 20 s on 4 vCPUs (AMD EPYC).", "Our DFT code, r²SCAN DFPT Γ-point phonons, permittivity and Born charges with their ground state (32 atoms, 24 k-points, further k-points of its own for the field's response): 90 s on 16 vCPUs (AMD EPYC).", "pydefect, finite-size charge corrections, 12 runs: 2 to 4 s each on 4 vCPUs, summing to 33 s.", "Its runs, timed or not, include those on the perfect crystal, and any on an element, but not those behind its hull of competing phases."]}}